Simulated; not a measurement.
{"formula": "Cu4Au2Al", "space_group": "Cmmm", "property": "Bader charges", "method": {"name": "r²SCAN, with Bader's analysis of the density", "program": "our DFT code", "known_error": "In our tests on over 100 crystals, our DFT code's and VASP's mean charges of an element differed by 0.01 e in the median, and by about 0.3 e at most, in perchlorates, where our DFT code's match a calculation with all the electrons."}, "notes": ["Sites are numbered by element in the order of the structure's list, and are given only where an element's atoms differ by 0.05 e or more.", "A Bader charge is not an oxidation state: in a salt it's usually smaller, and in an alloy it also counts how the atoms share the space.", "Our own script averages the atoms' charges, and gives any maximum of the density on a bond between two like atoms of a non-metal or metalloid to those atoms.", "Electrons between the atoms, as in an electride, count as an atom's unless the density has a maximum there.", "The values leave out spin–orbit coupling."], "structure": {"cell": {"a": 6.903, "b": 8.126, "c": 3.539}, "sites": [["Cu", "4e", 0.25, 0.25, 0], ["Cu", "4j", 0, 0.2299, 0.5], ["Au", "4h", 0.2903, 0, 0.5], ["Al", "2a", 0, 0, 0]], "relaxed_in": "r²SCAN", "starting_structure": "a calculated one from the Alexandria database"}, "values": {"mean_charges_e": {"Cu": -0.04, "Au": -0.8, "Al": 1.76}, "charges_of_unlike_sites_e": {"Cu1": 0.03, "Cu2": -0.11}, "mean_basin_volumes_Å3": {"Cu": 12.5, "Au": 21.2, "Al": 6.7}}, "ground_state": {"method": "r²SCAN", "program": "our DFT code", "energy_above_hull_meV_per_atom": 63, "magnetic_order": "none"}, "run_times": {"this_property": ["Our DFT code, r²SCAN single point with Bader charges (7 atoms, 882 k-points): 32 s on 4 vCPUs (AMD EPYC)."]}}